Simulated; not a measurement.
{"formula": "Y3Ga5O12", "space_group": "Ia-3d", "property": "orbital make-up of the electronic states", "method": {"name": "r²SCAN, with Löwdin's projections of the states", "program": "our DFT code", "known_error": "In our tests on 61 crystals, our DFT code and VASP agreed within 0.05 eV on a centre and 1 point on a share nine times in ten, but another choice of orbitals often changes a share by 10 to 60% of itself, and typically moves a centre by 0.1 eV, or by 0.3 for an early metal's d and 0.7 for a metal's p."}, "notes": ["Our DFT code projects the states on free atoms' orbitals, made orthogonal by Löwdin's method, and our own script averages over energy, so counts and shares are approximate.", "A shell's centre is the mean energy of the middle 80% of its filled states, over all its element's atoms, and its marks are the means around their 10% and 90% points. Its count includes its share of the bonds, so a formally empty shell has one too.", "What a shell has below the lowest energy that is counted, as in the 2s bands of N, O and F, is left out, so its count can be short.", "Energies are from the valence-band top, and states are counted down to −12 eV, or −17 for Ga 4s. A shell may have gaps between its marks, so its centre is a mean and needn't be a level. Weight in a distant band can pull a mark far out, and the centre too.", "The shares of the highest filled and the lowest empty state are means over any states that are degenerate with them. Those within 0.3 eV can differ, since a flatter band nearby can outweigh that state.", "The d shell of Y is wide enough to take in part of the neighbours' states, so its weight in the filled states can be too high.", "The remaining notes are on the crystal's structure and ground state.", "The gap in r²SCAN is typically 20 to 30% too narrow, by our tests."], "caution": "Some of these results are doubtful; see the notes after them.", "values": {"filled_shells": {"Y 4d": {"electrons_per_atom": 1.1, "centre_eV": -2.27, "lower_mark_eV": -4.8, "upper_mark_eV": -0.6}, "Ga 4s": {"electrons_per_atom": 0.5, "centre_eV": -5.08, "lower_mark_eV": -7.1, "upper_mark_eV": -2.9}, "Ga 4p": {"electrons_per_atom": 0.8, "centre_eV": -2.95, "lower_mark_eV": -4.7, "upper_mark_eV": -1.2}, "O 2p": {"electrons_per_atom": 5.0, "centre_eV": -1.73, "lower_mark_eV": -4.4, "upper_mark_eV": -0.3}}, "shares_within_0.3_eV_of_the_valence_band_top_percent": {"O 2p": 95, "Y 4d": 1, "the rest": 3}, "shares_within_0.3_eV_of_the_conduction_band_bottom_percent": {"Ga 4s": 37, "Y 4d": 7, "O 2p": 6, "Ga 4p": 1, "the rest": 49}, "shares_of_the_highest_filled_state_percent": {"O 2p": 96, "Y 4d": 1, "the rest": 3}, "shares_of_the_lowest_empty_state_percent": {"Ga 4s": 38, "Y 4d": 6, "O 2p": 3, "the rest": 53}}, "structure": {"cell": {"a": 12.282}, "sites": [["Y", "24c", 0.125, 0, 0.25], ["Ga", "16a", 0, 0, 0], ["Ga", "24d", 0.375, 0, 0.25], ["O", "96h", 0.0276, 0.0552, 0.6499]], "relaxed_in": "r²SCAN", "starting_structure": "a measured one from the Crystallography Open Database"}, "ground_state": {"method": "r²SCAN", "program": "our DFT code", "energy_above_hull_meV_per_atom": 0, "magnetic_order": "none"}, "notes_on_the_results": {"notes": ["The rest of the states lies in shells that aren't named, such as most elements' outer s, or in no orbital, as between the atoms. At the conduction-band bottom it is so large that the named shells are a poor description. Most metals' empty p shells aren't projected on, so their neighbours' counts and shares take in part of that weight."]}, "run_times": {"this_property": ["Our DFT code, r²SCAN single point with density of states (80 atoms, 3×3×3 k-mesh, 7×7×7 k-mesh for the density of states): 2.5 min on 16 vCPUs (AMD EPYC)."]}}